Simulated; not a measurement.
{"guest": "Ge", "face": "NiSi(010)", "about": "Ge in place of Ni, from the face inwards. That bears on whether it gathers at the face of a growing film of NiSi, or is buried in it. The face was cut from the crystal with a = 5.16, b = 3.36, c = 5.60 Å, with Ni and Si outermost.", "method": "Plane-wave PAW DFT in VASP 6.6.1, with its usual datasets at 450 eV. rev-vdW-DF2 made the structures, from the proposals of the learned potential PET-MAD. RPBE, BEEF-vdW and r²SCAN+rVV10 are single points on those, with all lengths scaled to each one's own lattice. The face is an ideal one, in a small cell with no other defect, and energies are electronic unless they say otherwise. The slab is Ni28Si28, 10.0 Å thick with its lowest 16 atoms held, in a cell of 0.58 nm² by 23.6 Å. Its k-mesh is 3×3 for structures and 5×5 for energies, which are extrapolated from a Gaussian smearing of 0.2 eV, and have a dipole correction. The slab's runs have no spin, and each state was tested for a magnet from one start in rev-vdW-DF2. Against rev-vdW-DF2's, lengths are +1.0% in RPBE, +0.5% in BEEF-vdW, -0.8% in r²SCAN+rVV10. The guest is counted from solid Ge, and the atom that it replaces from ferromagnetic solid Ni, which needn't be in equilibrium with this compound.", "search": "One Ni atom was replaced in each of 4 of its planes. At each site, PET-MAD relaxed 32 starts up to 1.5 Å off the site, and DFT the lowest one or two that stayed within 2.4 Å of it and left the other atoms on theirs. Any structure in which whole planes of the film had slid was set aside, even if lower, since these values are for the unfaulted film. The guest may be lower between the atoms, on top of the face, or where a neighbour has filled the site, none of which is sought here, and nor is any barrier.", "known_errors": ["Our check against measurements, mostly quoted ones, had only lone atoms in pure metals, with no halogen and only two on a lattice site. It added the interstitials' zero-point energies. For the deepest H's energy against the enthalpy of solution in the bulk, in 14 cases (H), rev-vdW-DF2 was off by a mean 0.11 eV (24% of their mean size), and by 21% in the changes between them, which met our mark. The first figure is 42% in RPBE, 52% in BEEF-vdW and 23% in r²SCAN+rVV10. For the face's state against the deepest, beside the enthalpy of segregation, in 15 cases (C, S, Si and H), rev-vdW-DF2 was off by a mean 0.29 eV (23% of their mean size), and by 56% in the changes between them, which missed our mark. The first figure is 25% in RPBE, 25% in BEEF-vdW and 30% in r²SCAN+rVV10. Those on a lattice site were off by 0.70 eV (50%) and 0.75 eV (79%), against measurements that we had marked beforehand as weak.", "In random samples, the differences between a case's states and tops moved by a mean 0.01 eV (1% of their mean size) and at most 0.10 eV, in 174 cases, with two more k-points each way in rev-vdW-DF2. Lone atoms' formation energies then moved by a mean 0.01 eV (1% of their mean size) and at most 0.14 eV, in 171 cases. The Bader charges' grid wasn't tested.", "Our DFT code, a second code with its own datasets, differed on the energies between states and tops by a mean 0.02 eV (1% of their mean size) and at most 0.14 eV, in 122 cases, and in r²SCAN+rVV10 by a mean 0.02 eV (1% of their mean size) and at most 0.15 eV, in 122 cases. It didn't repeat the formation energies.", "On lattice sites, a larger slab moved those differences in rev-vdW-DF2 by a mean 0.11 eV (13% of their mean size) and at most 0.53 eV, in 18 cases, and the formation energies by a mean 0.09 eV (5% of their mean size) and at most 0.59 eV, in 20 cases.", "Between the atoms, a larger slab moved those differences in rev-vdW-DF2 by a mean 0.08 eV (4% of their mean size) and at most 0.37 eV, in 9 cases, and the formation energies by a mean 0.05 eV (4% of their mean size) and at most 0.20 eV, in 9 cases.", "With three times the starts, on the same potential, 1 of 119 states and 1 of 15 tops were new or over 0.05 eV lower."], "sites": [{"site_under_the_outermost_atoms_Å": 0.1, "the_guest_lies": "beside or over the vacancy, rather than in it", "formation_energy_eV": {"rev-vdW-DF2": 0.54, "RPBE": 0.64, "BEEF-vdW": 0.58, "r²SCAN+rVV10": 0.58, "range": "0.10 eV, 17% of their mean size", "signs": "agree"}, "energy_over_that_at_5.0_Å_eV": {"rev-vdW-DF2": -2.59, "RPBE": -2.42, "BEEF-vdW": -2.52, "r²SCAN+rVV10": -2.74, "range": "0.32 eV, 12% of their mean size", "signs": "agree"}, "in_rev-vdW-DF2": {"move_off_the_site_Å": 1.08, "height_over_the_clean_face's_outermost_atoms_Å": 0.73, "nearest_neighbours_Å": {"Ni": [2.43, 2.54], "Si": [2.63, 2.65, 2.92, 2.95]}, "bader_charge_e": 0.1, "largest_move_of_a_film_atom_Å": 1.0, "it_and_its_neighbours_Å": "Ge 0.00 0.00 0.73; Ni -1.49 -1.73 -0.08; Ni 1.62 1.79 -0.05; Si 1.13 0.26 -1.63; Si 0.95 -2.43 0.28; Si -0.46 2.81 0.05; Si -1.83 -0.14 -1.57"}}, {"site_under_the_outermost_atoms_Å": 1.6, "the_guest_lies": "beside or over the vacancy, rather than in it", "formation_energy_eV": {"rev-vdW-DF2": 2.21, "RPBE": 2.25, "BEEF-vdW": 2.27, "r²SCAN+rVV10": 2.41, "range": "0.20 eV, 9% of their mean size", "signs": "agree"}, "energy_over_that_at_5.0_Å_eV": {"rev-vdW-DF2": -0.93, "RPBE": -0.81, "BEEF-vdW": -0.82, "r²SCAN+rVV10": -0.91, "range": "0.12 eV, 14% of their mean size", "signs": "agree"}, "in_rev-vdW-DF2": {"move_off_the_site_Å": 0.87, "height_over_the_clean_face's_outermost_atoms_Å": -0.8, "nearest_neighbours_Å": {"Si": [2.41, 2.54, 2.56, 2.59, 2.87], "Ni": [2.44, 2.58, 2.68]}, "bader_charge_e": -0.11, "largest_move_of_a_film_atom_Å": 0.99, "it_and_its_neighbours_Å": "Ge 0.00 0.00 -0.80; Si 0.69 -1.64 0.82; Ni -1.72 1.58 -0.07; Si -2.40 -0.01 -1.62; Si 2.31 -0.87 -1.49; Ni 1.99 1.47 -1.55; Si 0.66 2.18 0.43; Ni -1.35 -2.14 -1.70; Si 0.15 -1.43 -3.29"}}, {"site_under_the_outermost_atoms_Å": 3.3, "the_guest_lies": "in the site", "formation_energy_eV": {"rev-vdW-DF2": 3.03, "RPBE": 2.96, "BEEF-vdW": 3.0, "r²SCAN+rVV10": 3.21, "range": "0.25 eV, 8% of their mean size", "signs": "agree"}, "energy_over_that_at_5.0_Å_eV": {"rev-vdW-DF2": -0.11, "RPBE": -0.1, "BEEF-vdW": -0.1, "r²SCAN+rVV10": -0.11, "range": "0.01 eV, 10% of their mean size", "signs": "agree"}, "in_rev-vdW-DF2": {"move_off_the_site_Å": 0.12, "height_over_the_clean_face's_outermost_atoms_Å": -3.22, "nearest_neighbours_Å": {"Si": [2.46, 2.48, 2.53, 2.57, 2.58, 2.63], "Ni": [2.59, 2.63, 2.73, 2.74]}, "bader_charge_e": -0.12, "largest_move_of_a_film_atom_Å": 0.31, "it_and_its_neighbours_Å": "Ge 0.00 0.00 -3.22; Si 2.45 0.20 -3.22; Si -0.33 1.64 -5.05; Si -0.31 1.68 -1.34; Si -0.67 -1.68 -5.04; Si -0.66 -1.66 -1.36; Ni -2.18 -1.39 -3.24; Si -2.46 0.92 -3.23; Ni 1.24 2.32 -3.24; Ni 1.63 -1.38 -4.92; Ni 1.66 -1.39 -1.53"}}, {"site_under_the_outermost_atoms_Å": 5.0, "the_guest_lies": "in the site", "formation_energy_eV": {"rev-vdW-DF2": 3.14, "RPBE": 3.06, "BEEF-vdW": 3.1, "r²SCAN+rVV10": 3.32, "range": "0.26 eV, 8% of their mean size", "signs": "agree"}, "in_rev-vdW-DF2": {"move_off_the_site_Å": 0.1, "height_over_the_clean_face's_outermost_atoms_Å": -4.9, "nearest_neighbours_Å": {"Si": [2.46, 2.48, 2.49, 2.58, 2.58, 2.61], "Ni": [2.61, 2.62, 2.7, 2.74]}, "bader_charge_e": -0.13, "largest_move_of_a_film_atom_Å": 0.27, "it_and_its_neighbours_Å": "Ge 0.00 0.00 -4.90; Si -2.45 -0.20 -4.90; Si 0.33 -1.63 -3.05; Si 0.33 -1.63 -6.75; Si 0.66 1.68 -6.73; Si 0.68 1.69 -3.07; Ni 2.19 1.42 -4.91; Si 2.45 -0.90 -4.90; Ni -1.25 -2.30 -4.91; Ni -1.62 1.40 -3.24; Ni -1.63 1.40 -6.59"}}], "doubts": ["Some of these results are doubtful; see the notes after them."], "notes_on_the_results": {"doubts": ["The state at 1.6 Å isn't the lowest that was found. A structure with one of the film's atoms moved by over 1.5 Å lies 0.77 eV lower, in rev-vdW-DF2 on the structures' mesh, and such structures weren't sought for themselves."]}, "run_times": ["rev-vdW-DF2 single points on a crystal at several volumes in VASP, 3 runs (1 to 8 atoms): 356 to 1,259 s each on 16 vCPUs (AMD EPYC).", "RPBE single points on a crystal at several volumes in VASP, 3 runs (1 to 8 atoms): 40 to 200 s each on 16 vCPUs (AMD EPYC).", "BEEF-vdW single points on a crystal at several volumes in VASP, 3 runs (1 to 8 atoms): 380 to 592 s each on 16 vCPUs (AMD EPYC).", "r²SCAN+rVV10 single points on a crystal at several volumes in VASP, 3 runs (1 to 8 atoms): 106 to 719 s each on 16 vCPUs (AMD EPYC).", "a search with the learned potential PET-MAD, 5 runs (56 atoms): 50 to 122 s each on 16 vCPUs (AMD EPYC).", "rev-vdW-DF2 relaxation of a slab in VASP, with the learned potential PET-MAD choosing the steps, 9 runs (56 atoms): 355 to 1,606 s each on 16 vCPUs (AMD EPYC, Intel Xeon).", "rev-vdW-DF2 single point on a slab in VASP, with Bader's charges by critic2, 6 runs (56 atoms): 387 to 671 s each on 16 vCPUs (AMD EPYC, Intel Xeon).", "RPBE, BEEF-vdW and r²SCAN+rVV10 single points on a slab in VASP, 5 runs (56 atoms): 1,827 to 2,594 s each on 16 vCPUs (AMD EPYC, Intel Xeon).", "rev-vdW-DF2 test for spin in VASP, 5 runs (56 atoms): 960 to 3,898 s each on 16 vCPUs (AMD EPYC, Intel Xeon)."]}